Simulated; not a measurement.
{"formula": "ZrPtIn2", "space_group": "Cmcm", "property": "optical response and colour of a metal", "method": {"name": "r²SCAN", "program": "dft", "known_error": "In our tests on 21 metals, its reflectance near 633 nm missed the measured one by 4 percentage points in the median, but by 19 to 28 in copper, TiN and AuAl₂, and in an earlier test by 38 in VN."}, "notes": ["The spectrum is that of independent particles, without local fields or spin–orbit coupling. The free electrons' damping isn't calculated, but taken as 0.1 eV. The transitions between bands are smeared by 0.1 eV, and their lifetimes, which would smooth peaks and dips, are left out.", "A reflectance is a flat surface's at normal incidence, and the colour is that of its mirror reflection in daylight. They and ε are means over polarisations. The film is free-standing and has that mean ε, and the sunlight is AM1.5G. The sphere is far smaller than the wavelength, and a value for a range is a mean over photon energy.", "The lowest plasmon is taken as the first energy at which ε₁ rises through zero with an ε₂ under 2, or under 5 if that zero is sharp. The strongest peak of energy loss can lie far higher. Over 8 eV ε₁ often grazes zero, so the plasmon can be many eV wide, and another zero could have counted. Its energy hasn't been tested against measurement."], "structure": {"cell": {"a": 4.216, "b": 10.259, "c": 7.549}, "sites": [["Zr", "4c", 0, 0.0667, 0.25], ["Pt", "4c", 0, 0.7754, 0.25], ["In", "8f", 0, 0.3679, 0.0502]], "relaxed_in": "r²SCAN", "starting_structure": "a guess, made by putting other elements into a known structure and scaling its cell"}, "values": {"unscreened_plasma_energy_of_free_electrons_eV": 3.1, "least_unscreened_plasma_energy_over_polarisations_eV": 3.01, "polarisation_of_plasmon_and_onset": "none, as they are those of the mean ε", "lowest_plasmon_eV": 13.26, "interband_onset_eV": null, "reflectance_percent": {"450 nm": 50, "550 nm": 57, "633 nm": 55, "650 nm": 55}, "permittivity_at_633_nm": {"ε1": 2.5, "ε2": 24}, "interband_ε2": {"0.5 eV": 36, "0.75 eV": 37, "1 eV": 45, "1.25 eV": 40, "1.5 eV": 28, "2 eV": 24, "3 eV": 14, "5 eV": 8.9}, "colour_CIELAB": {"L*": 80, "a*": -3, "b*": 6, "C*": 6}, "sunlight_absorbed_by_an_opaque_piece_percent": 43, "daylight_through_a_10_nm_film_percent": 20, "width_of_hyperbolic_range_eV": 0.0, "absorption_of_a_small_sphere_in_water_um2_per_um3": {"400 to 700 nm": 15, "700 to 1350 nm": 4.3}, "mean_interband_ε2_from_800_to_2500_nm": 38}, "ground_state": {"method": "r²SCAN", "program": "dft", "energy_above_hull_meV_per_atom": 123, "magnetic_order": "none"}, "notes_on_the_results": {"notes": ["The free electrons' plasma energy is 3.10 eV (3.0 along a, 3.2 along b and 3.1 along c). The mean ε₁ first rises through zero at 0.47 eV, but with an ε₂ of 45 that is too damped to count as a plasmon. The lowest zero that is sharp, or has little loss, is the plasmon at 13.26 eV.", "Up to 8 eV, the mean ε₂ of the transitions between bands has a local peak of 47 at 1.1 eV. It is already over 1 at 0.3 eV, the lowest energy that is looked at, so no onset is given. A clear window, in which it stays under 1 just above the plasmon, is looked for only where the plasmon lies under 5 eV.", "At 633 nm, by axis, ε is 1.4 + 19i along a, −1.1 + 22i along b and 7.3 + 30i along c. Depending on the polarisation, it reflects 51% along a, 56% along b and 57% along c, a contrast of 6 points.", "The absorption of a small sphere of it in water has no strong, clear peak between 0.5 and 5 eV, but rises to 54 μm² per μm³ by 5 eV. The sphere's plasmon needs ε₁ near −3.5 and a small ε₂.", "From 3.25 eV to 5.49 eV, ε₁ is negative for one polarisation and positive for another, and that is the widest of several such stretches. But to count as hyperbolic it has to be larger in size than ε₂ in both, and no such range is 0.05 eV wide. Within that stretch it comes nearest at 3.73 eV, where ε is 4.2 + 12i along a, −1.3 + 9.1i along b and −6.2 + 17i along c."]}, "run_times": {"this_property": ["r²SCAN single point with independent-particle optics (8 atoms, 400 k-points, 200-point k-mesh for the optics, 126 bands, k·p interpolation between the k-points): 3.0 min on 4 vCPUs (Intel Xeon)."]}}